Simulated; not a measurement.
{"material": "amorphous C₇₃H₂₇ at 2.692 g/cm³", "nominal_atomic_percent": {"C": 73.0, "H": 27.0}, "how_its_cells_were_made": "Learned potentials (NEPs) cooled 6 melts of about 126 atoms (starting temperature 4000 K) at 8.8 K/ps, at the stated density. Of several coolings of each, the amorphous one of lowest energy was annealed by the learned potential PET-MAD. The amorphous ones were 3 from NEP89. VASP, in r²SCAN+rVV10 without spin, then relaxed each glass's atoms at 0 K. Springs hindered gas molecules from forming while it was hot. The density is an input. So fast a quench leaves far more dangling bonds than a real film has, and the composition may really crystallise or unmix.", "cell": "Number 1 of 3. One cell's values scatter about the glass's.", "atoms_in_the_cell": {"C": 91, "H": 34}, "structure": {"method": "A learned potential's quench, last relaxed in r²SCAN+rVV10 by our DFT code.", "cubic_cell_side_angstrom": 8.859, "positions_angstrom": {"C": [[1.73, 2.5, 0.1], [6.08, 7.74, 5.95], [8.34, 0.67, 2.35], [4.9, 4.68, 1.11], [1.18, 5.98, 2.89], [3.57, 0.61, 0.38], [0.45, 6.44, 5.79], [1.74, 1.86, 7.6], [3.78, 4.36, 5.74], [6.35, 3.45, 6.85], [5.26, 5.78, 7.84], [1.84, 2.48, 5.02], [7.54, 4.2, 6.92], [5.16, 7.43, 4.84], [2.93, 6.3, 7.17], [4.37, 6.67, 7.4], [2.49, 0.09, 5.32], [4.67, 2.39, 1.96], [7.64, 6.27, 4.05], [4.13, 2.15, 4.45], [2.83, 5.62, 5.78], [6.69, 6.24, 7.69], [7.69, 7.41, 3.29], [6.27, 2.28, 5.92], [2.27, 3.61, 3.98], [0.47, 4.09, 1.43], [2.13, 8.08, 1.98], [4.68, 1.66, 3.11], [1.14, 4.73, 7.94], [0.4, 6.41, 0.63], [4.92, 4.28, 3.52], [4.87, 1.73, 5.7], [1.19, 4.78, 4.06], [5.04, 2.07, 8.17], [2.54, 5.22, 8.17], [4.07, 1.96, 6.97], [0.4, 1.77, 2.07], [7.44, 4.9, 3.51], [6.71, 7.48, 2.29], [7.68, 5.2, 8.0], [8.77, 8.4, 3.29], [7.43, 5.2, 2.06], [6.2, 1.08, 8.13], [1.44, 1.5, 1.17], [8.54, 3.78, 6.17], [6.31, 4.11, 4.19], [1.96, 7.51, 7.36], [2.98, 0.97, 7.53], [6.83, 6.52, 6.24], [5.77, 8.48, 8.29], [3.44, 4.05, 8.14], [5.95, 8.72, 1.92], [2.61, 5.84, 2.43], [8.35, 3.08, 4.89], [3.37, 3.36, 6.81], [0.17, 3.2, 2.39], [7.9, 6.28, 5.44], [7.18, 0.71, 1.63], [4.87, 8.45, 0.7], [2.32, 0.41, 1.22], [4.85, 3.79, 2.12], [4.88, 4.5, 8.49], [7.13, 1.54, 0.42], [0.47, 7.03, 7.16], [6.91, 2.76, 4.63], [6.97, 1.24, 6.77], [5.18, 6.05, 1.35], [6.44, 6.25, 1.79], [2.76, 1.37, 4.57], [7.03, 7.6, 8.3], [0.15, 5.48, 1.75], [1.97, 2.95, 6.48], [3.07, 3.07, 0.35], [3.78, 3.67, 4.38], [1.13, 7.59, 2.86], [0.46, 1.96, 4.88], [2.48, 8.73, 6.63], [3.06, 7.04, 1.7], [1.38, 5.26, 5.52], [8.74, 3.97, 3.73], [5.61, 3.37, 7.96], [4.6, 8.09, 3.86], [5.03, 7.95, 7.07], [7.28, 8.74, 6.2], [1.03, 4.16, 6.54], [4.28, 7.15, 1.13], [8.16, 8.12, 7.38], [0.18, 5.86, 8.13], [0.74, 3.63, 0.07], [5.29, 0.34, 3.21], [4.16, 1.99, 0.55]], "H": [[1.44, 6.64, 0.65], [2.63, 5.64, 0.28], [8.66, 0.08, 7.9], [6.88, 2.58, 0.67], [4.32, 8.64, 6.7], [0.78, 7.2, 5.09], [8.69, 3.19, 8.54], [0.83, 1.3, 7.45], [7.93, 1.68, 7.01], [2.12, 8.18, 4.66], [6.15, 0.51, 3.86], [4.76, 4.73, 5.96], [7.83, 8.83, 5.28], [3.11, 6.34, 5.02], [3.7, 7.71, 3.44], [4.82, 5.36, 3.51], [0.42, 1.49, 3.92], [7.15, 4.3, 1.54], [2.22, 3.14, 3.01], [7.44, 4.71, 0.06], [2.05, 7.79, 8.4], [2.45, 1.15, 3.54], [2.92, 3.59, 1.28], [8.15, 1.59, 0.05], [6.88, 2.04, 3.82], [6.19, 4.68, 5.11], [2.78, 4.91, 1.94], [4.72, 6.5, 5.12], [0.14, 8.8, 4.27], [5.01, 0.68, 5.53], [8.85, 7.39, 0.82], [3.19, 5.81, 3.34], [7.39, 7.51, 0.43], [0.29, 1.23, 5.65]]}}, "density": {"method": "It's an input.", "g_per_cm3": 2.69}, "pressure": {"method": "The static pressure at that density, in r²SCAN+rVV10 by our DFT code.", "known_error": "It was within 1.5 GPa of VASP's in 19 films. It depends on the quench, and isn't a prediction of a deposited film's stress.", "caution": "Some of these results are doubtful; see the notes after them.", "gpa": 17.9, "notes_on_the_results": {"caution": ["At this density the quenched network is strongly compressed, so the values below aren't those of a film that is free of stress."]}}, "thermal_conductivity": {"method": "Calculated by the harmonic theory of Allen and Feldman, in r²SCAN+rVV10 without spin, by our plane-wave PAW DFT code. That relaxed the cell's atoms again at its volume, to 0.003 eV/Å, and found its force constants by perturbation theory, at 500 eV and the k-point (¼, ¼, ¼). They were interpolated to 4×4×4 wavevectors. The long-ranged forces of the Born charges are left out in this cell, where the filled and empty levels at that k-point, which may be a defect's, lie within 0.5 eV, and the levels there are smeared by 0.05 eV. A mode's diffusivity sums its couplings to the others by the heat flux, and we gave that sum's delta function a Gaussian's standard deviation of 2.9 meV, which is four spacings of the lower half of the modes. The modes have Bose–Einstein statistics, and the structure is frozen at every temperature. Anharmonicity, the long free paths of sound waves, any electrons' heat and a film's interfaces are left out.", "known_error": "It failed its check, and can read far too low. For 17 films of silicon nitride, silicon and carbon at room temperature, it gave a median 0.7 of the measured value, and 0.4 to 1.0 for eight in ten. It told them apart no better than one constant does. Hydrogenated silicon came out at a third of the measured value, and a bulk diamond-like carbon at under a tenth. Three carbon films read 0.8 to 1.5 at room temperature, and 0.4 to 0.9 at 100 K.", "cautions": ["Some of these results are doubtful; see the notes after them."], "at_300_k_w_per_m_k": 1.81, "along_x_y_and_z_at_300_k_w_per_m_k": [1.87, 1.92, 1.63], "by_temperature_w_per_m_k": {"100 K": 0.424, "150 K": 0.793, "200 K": 1.17, "250 K": 1.51, "300 K": 1.81, "400 K": 2.27, "500 K": 2.58, "600 K": 2.8}, "notes_on_the_results": {"cautions": ["In this cell, halving or doubling the Gaussian changes the value at 300 K by 14%.", "In this cell, halving or doubling the Gaussian changes the value at 100 K by 44%."]}}, "notes_on_the_results": {"remarks": ["3 of the 6 melts ended with crystallites or stacked layers, and are left out."]}, "run_times": ["r²SCAN+rVV10 relaxation, perturbation theory and Allen–Feldman sums in our DFT code (125 atoms): 396 s on 16 vCPUs (AMD EPYC)."]}